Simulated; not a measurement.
{"formula": "K2SO3", "space_group": "P-3m1", "property": "relaxed structure and formation energy", "method": {"name": "r²SCAN", "program": "dft", "known_error": "On oxides and halides in our tests, it missed measured formation enthalpies by 0.07 eV per atom and volumes by 1% on average. Its competing phases and elements may have used one too. Put on one zero, their energies agreed within 0.13 meV per atom in nine of ten, but about one magnetic run in fifty ended in another state."}, "notes": ["A learned potential took the relaxation's first steps, and DFT finished it. No distortion of lower symmetry was looked for, except any that an order of spins or orbitals brings, so the crystal may be unstable against one.", "The hull is built from a list of measured and predicted phases of these elements, in the same method. Most of those were relaxed by a learned potential and then loosely by DFT, which in a few left the potential's cell as it was.", "A label such as K1 counts that element's sites, in the structure's order.", "The formation energy is relative to bcc K, orthorhombic S₈ and O₂ molecules.", "Our list of phases has no other structure of this formula, so none was compared.", "The gap in r²SCAN is typically 20 to 30% too narrow, by our tests."], "structure": {"cell": {"a": 5.945, "c": 6.953}, "sites": [["K", "1a", 0, 0, 0], ["K", "1b", 0, 0, 0.5], ["K", "2d", "1/3", "2/3", 0.1724], ["S", "2d", "1/3", "2/3", 0.6795], ["O", "6i", 0.1973, 0.8027, 0.7682]], "relaxed_in": "r²SCAN", "before_relaxation": {"source": "a calculated one from the Materials Project", "space_group": "P-3m1", "cell": {"a": 6.036, "c": 7.117}, "sites": [["K", "1a", 0, 0, 0], ["K", "1b", 0, 0, 0.5], ["K", "2d", "1/3", "2/3", 0.1773], ["S", "2d", "1/3", "2/3", 0.6813], ["O", "6i", 0.1979, 0.8021, 0.7677]]}}, "values": {"formation_energy_eV_per_atom": -1.863, "energy_above_hull_meV_per_atom": 86, "cohesive_energy_eV_per_atom": 4.06, "band_gap_eV": 5.36, "gap_is_direct": false, "least_direct_gap_eV": 5.56, "density_g_per_cm3": 2.47, "volume_Å3_per_atom": 17.73, "magnetic_order": "none", "dimensions_of_bonding": 3, "is_polar": false, "nearest_neighbours_Å": {"S–O": 1.53, "K–O": 2.59}, "neighbours": {"K1": "6 O at 2.59 Å [KO₆ octahedron, angles 85 to 95°]", "K2": "6 O at 2.76 Å [KO₆ octahedron, angles 79 to 101°]", "K3": "9 O (6 at 3.02 and 3 at 3.14 Å) and 5 S (1 at 3.43, 1 at 3.53 and 3 at 3.58 Å)", "S": "3 O at 1.53 Å and 8 K at 3.43 to 3.65 Å", "O": "1 S at 1.53 Å and 5 K at 2.59 to 3.14 Å"}, "shortest_distances_of_other_pairs_Å": {"K–K": 3.48}, "lowest_mixture_of_other_formulas": [{"formula": "K2SO4", "space_group": "Pnma", "share_of_atoms": 0.875, "formation_energy_eV_per_atom": -2.047, "structure_is_from": "the Materials Project"}, {"formula": "K2S", "space_group": "Fm-3m", "share_of_atoms": 0.125, "formation_energy_eV_per_atom": -1.264, "structure_is_from": "the Materials Project"}], "energy_above_that_mixture_meV_per_atom": 86}, "measured": ["Measured: formation enthalpy -266.9 kcal/mol, or -1.929 eV/atom (298 K).", "Measured: formation enthalpy -266.9 kcal/mol (298 K).", "Measured: formation enthalpy -267.7 kcal/mol (291 K)."], "notes_on_the_results": {"notes": ["The relaxed crystal is itself among the listed phases, one from the Materials Project, and the Materials Project or the COD lists a sample in its space group.", "No moments survive from a start with parallel spins.", "The band gap is indirect, from A to K. The least direct gap lies at a point near k = (0.24, 0, 0.32). Here k is in the reciprocal axes of the conventional cell."]}, "run_times": {"relaxation_and_ground_state": ["r²SCAN single point, 2 runs (12 atoms): 11 s (4×4×4 k-mesh, spin-polarised) and 12 s (243 k-points) on 4 vCPUs (AMD EPYC).", "r²SCAN relaxation (12 atoms, 4×4×4 k-mesh, 5 steps): 13 s on 4 vCPUs (AMD EPYC).", "r²SCAN single point with band energies, 3 runs (12 atoms, 4×4×4 k-mesh): from 9 s (bands at 12 k-points) to 13 s (bands at 40 k-points) on 4 vCPUs (AMD EPYC), summing to 34 s.", "Together these used 4.7 vCPU-minutes."]}}